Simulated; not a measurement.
{"formula": "Ba2(BO3)Br", "space_group": "P-3m1", "property": "point defect", "of": {"defect": "Br on O's site"}, "method": {"name": "r²SCAN supercell at one k-point, searched from several starting structures in PBEsol, relaxed in VASP, given its energies by single points in our DFT code, corrected for its size, and set against HSE06's band edges", "program": "VASP 6.6.1 for the supercells' structures, with our DFT code for their energies, our DFT code for the band edges and the permittivity, and pydefect 0.10.1 for the correction", "known_error": "This sort of defect wasn't checked systematically, but donors' levels deeper than 0.1 eV were 0.4 eV from measured ones on average, and anion vacancies' 0.6 eV; formation energies were 0.5 eV off for Schottky and Frenkel pairs, nearly all in halides, and a like calculation of neutral oxygen vacancies was 0.8 eV off. All those tests but the oxygen vacancies' had VASP's energies for the supercells, and not our DFT code's. The cells weren't relaxed again in our DFT code, which would usually change the energies only slightly. A capture's relaxation and emission peak are more sensitive to that."}, "notes": ["Charges from +1 to −1 were calculated, in a supercell of 56 atoms whose images lie 11.1 Å apart. There, at one mean-value k-point, away from Γ, VASP relaxed 13 defect structures with PBEsol, and then, with r²SCAN, the best at each charge that the defect held. A relaxation stops, often at its first step in the second functional, once it is predicted to gain under 4 meV more in the first or 8 meV in the second, and that gain is counted. One that runs out of steps may have up to 50 meV left. The size correction (after Kumagai and Oba) uses a static permittivity of 7.5 to 9.5 by axis.", "The remaining notes are on the crystal's structure and ground state.", "The gap in r²SCAN is typically 20 to 30% too narrow, by our tests."], "caution": "Some of these results are doubtful; see the notes after them.", "structure": {"cell": {"a": 5.527, "c": 11.089}, "sites": [["Ba", "2d", "1/3", "2/3", 0.0733], ["Ba", "2d", "1/3", "2/3", 0.7019], ["B", "2c", 0, 0, 0.1322], ["O", "6i", 0.1449, 0.8551, 0.8681], ["Br", "2d", "1/3", "2/3", 0.3874]], "relaxed_in": "r²SCAN", "starting_structure": "a calculated one from the Open Quantum Materials Database"}, "values": {"host_band_gap_eV": 4.89, "stable_charges": [1, 0, -1], "transition_levels": [{"charges": "+1/0", "above_valence_band_eV": 2.98, "below_conduction_band_eV": 1.91}, {"charges": "0/-1", "above_valence_band_eV": 3.54, "below_conduction_band_eV": 1.35}], "formation_energy_with_fermi_level_at_valence_band_top_eV": {"+1": -0.76, "0": 2.22, "-1": 5.75}, "formation_energy_with_fermi_level_in_mid_gap_eV": 1.68, "growth_for_these_energies": {"favours_the_defect": "most", "chemical_potentials_from_elements_at_0_K_eV": {"Br": -2.67, "O": -4.41}, "in_equilibrium_with": ["solid Ba₃(BO₃)Br₃ from the Materials Project", "solid BaB₆ from the Materials Project", "solid Ba₂B₅O₉Br from the Materials Project"]}, "opposite_growth": {"chemical_potentials_from_elements_at_0_K_eV": {"Br": -1.87, "O": -1.1}, "in_equilibrium_with": ["O₂ gas at 1000 K and 1 bar", "solid Ba₅(BO₃)₃Br from the Materials Project", "solid BaO from the Materials Project"], "adds_to_formation_energy_eV": 2.51}, "unpaired_electrons": {"+1": 0, "0": 1, "-1": 0}, "capture_of_a_carrier": {"charge_before": 0, "captures": "hole", "zero_phonon_line_eV": 2.98, "relaxation_energy_eV": 1.92, "mean_phonon_energy_meV": 83, "huang_rhys_factor": null, "classical_barrier_to_nonradiative_capture_eV": 0.15, "emission_peak_if_radiative_eV": 1.06, "emission_width_at_300_K_eV": 0.98}}, "ground_state": {"method": "r²SCAN", "program": "our DFT code", "energy_above_hull_meV_per_atom": 0, "magnetic_order": "none"}, "notes_on_the_results": {"notes": ["Aligned by the mean electrostatic potential, HSE06's valence-band top lies 0.78 eV below r²SCAN's, and its conduction-band bottom 0.21 eV above r²SCAN's, whose gap is 3.89 eV with the supercell's settings. Unless it is said below, a deep level stays put while those edges move, so its depth changes by that edge's shift.", "The formation energies and levels are from single points in our DFT code with r²SCAN, at the same k-point, on the structures that VASP relaxed: the perfect cell's and the defect's at charges of +1, 0 and −1. The elements' energies are our DFT code's too, as the chemical potentials are. The structures, the spins, the orbitals that decide which states count and the relaxation that follows a capture are VASP's. So are r²SCAN's own gap and band edges above, and the energy by which the perfect crystal traps a carrier, which therefore compares only roughly with the energies here.", "At a charge of +1, it has 1 B at 2.49 Å and 3 Ba at 3.33 to 3.35 Å, where O had 1 B at 1.39 Å and 1 Ba at 2.58 Å, and lies 3.1 Å off the site. At a charge of 0, with one unpaired electron and 76% of the atoms' spin on one B and two O, it has 6 Br at 3.56 to 3.66 Å, 6 Ba at 3.63 to 3.88 Å, 2 B at 4.00 to 4.13 Å and 3 O at 4.24 Å, where O had 2 B at 1.39 to 3.24 Å, 1 Ba at 2.58 Å and 3 O at 3.24 to 4.03 Å, and lies 4.4 Å off the site. At a charge of −1, it has 6 Br at 3.55 to 3.67 Å, 6 Ba at 3.65 to 3.86 Å, 2 B at 3.93 to 4.18 Å and 3 O at 4.17 Å, where O had 2 B at 1.39 to 3.24 Å, 1 Ba at 2.58 Å and 3 O at 3.24 to 4.03 Å, and lies 4.5 Å off the site.", "At a charge of 0 the defect can capture a hole from the valence-band top, which frees 2.98 eV. The atoms then move, by 13.5 amu^½ Å in mass-weighted distance, and give 1.92 eV to phonons, so the emission peaks at 1.06 eV. Of that relaxation, 0.46 eV is the correction for the cell's size, mostly for the ions' polarisation beyond it. The motion and its forces are only those within the cell. By the forces that set off that motion, the phonons' mean energy is 83 meV, and so the Huang–Rhys factor is 23. That makes the band 0.94 eV wide at half its height in the cold, and 0.98 eV at 300 K. The two states' parabolas cross 0.15 eV up, which is the classical barrier to capture without light. Any error in HSE06's gap passes into these energies. Stiff modes rule the phonons' mean energy, and far softer ones the atoms' motion, so that Huang–Rhys factor can't be trusted. The hole is taken from its band's edge, though by this method it first traps itself in this crystal, by 0.50 eV, which would lower the zero-phonon line by as much. In our tests in GaN, this method's emission peaks were 0.15 to 0.9 eV too low.", "Br₂ and O₂ are taken as no richer than at 1000 K and 1 bar, and all else is at 0 K. With the Fermi level less than 0.76 eV above the valence-band top its energy is below zero, so it would form until it had pushed the Fermi level back. The supercell's shape and volume were held, and the strain around this Br reaches its images, so the formation energies may be too high or too low.", "At a charge of +1, 0 and −1 it has moved so far that it is really an interstitial beside a vacancy. Only the nearest neighbours are listed, so longer bonds may be left out. HSE06 often makes so wide a gap too narrow, by a few tenths of an eV or, in the widest, by over 2 eV, so levels may lie further from one edge or both than is given, and one just inside the true gap may be missed. The edges' error also passes into the formation energies of charged states, and of those with a shallow or localised carrier."]}, "run_times": {"this_property": ["Our DFT code, r²SCAN single point (14 atoms, 36 k-points): 6 s on 4 vCPUs (Intel Xeon).", "Our DFT code, HSE06 single point with band energies (14 atoms, 36 k-points, bands at 1 k-point): 27 s on 16 vCPUs (Intel Xeon).", "Our DFT code, r²SCAN single point with band energies (14 atoms, 81 k-points, bands at 4 k-points): 6 s on 4 vCPUs (Intel Xeon).", "Our DFT code, r²SCAN DFPT Γ-point phonons, permittivity and Born charges with their ground state (14 atoms, 36 k-points, further k-points of its own for the field's response): 22 s on 16 vCPUs (AMD EPYC).", "pydefect, finite-size charge corrections, 15 runs: 2 to 3 s each on 4 vCPUs, summing to 32 s.", "Our DFT code, r²SCAN single point, 4 runs (56 atoms, 1 k-point): from 18 s to 55 s (spin-polarised) on 4 vCPUs (Intel Xeon), summing to 2.2 min.", "Its runs, timed or not, include those on the perfect crystal, and any on an element, but not those behind its hull of competing phases."]}}